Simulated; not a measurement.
{"conductor": "Cu (fcc)", "boundary": "Σ27 (115)[1-10] symmetric tilt boundary", "disorientation_deg": 31.6, "guest": "Al", "series": ["The resistance that guests add to the Σ27 (115)[1-10] symmetric tilt boundary of Cu (fcc)", "The resistance that Al adds to conductors' grain boundaries"], "method": "Landauer transmission at zero bias between two semi-infinite perfect crystals, from plane-wave PAW DFT in our DFT code, in r²SCAN, PBEsol and LAK (the meta-GGA of Lebeda, Aschebrock and Kümmel), all on one structure. The junction's potential comes from a slab of 162 atoms, with about 15 Å or more of each crystal, k-points that span 38 Å or more, a Gaussian smearing of 0.1 eV and no search for lower electronic states. Each crystal's potential comes from a bulk run of its own. The plane waves fade out smoothly around 450 eV in r²SCAN, 360 eV in PBEsol and 570 eV in LAK. The conductance per area, G, is averaged over the electrons' energies at 300 K, with the atoms at rest, and is summed over 1,549 inequivalent k-points in r²SCAN, which the program refined. With G₁ and G₂ the perfect crystals' ballistic conductances, the specific resistance is 1/G − (1/G₁ + 1/G₂)/2, a formula that takes the arriving electrons' directions to be randomised. 1 fΩ m² is 10⁻¹⁵ Ω m². Those sizes and methods are of the cell with 3.01 guests per nm². The clean boundary has the same cutoffs, in its own repeat.", "structure_found_by": "The clean boundary is flat, ordered and at 0 K. 4,129 trials on interatomic potentials, ranked by the learned potential PET-MAD, proposed its forms. r²SCAN relaxed the best in a periodic bicrystal, whose boundaries are about 12 Å apart, and this is the lowest that ended soundly, or the simplest that ties with it. It was then set between two perfect crystals at r²SCAN's lattice, which were held at the offset of that bicrystal's grains, and r²SCAN relaxed the 26 Å between them again, in a slab with about 7 Å or more of each. At 1.0 guests per nm², a learned potential proposed the guest's sites, r²SCAN relaxed 7 of them, and the lowest sound one was taken. Each denser cell starts from that site in a smaller repeat, with no new search, so it needn't be the lowest form at its coverage, and whether it would form wasn't calculated. Every cell was relaxed as a bicrystal with guests at one of its two boundaries, whose grains could part and slide, and then between perfect crystals as the clean one was. The guests are an ordered array, and not a random one. The dilute guest had no moment over 0.1 μB, so no cell has spin.", "tests": "On 15 ordered grain boundaries in 11 conductors, 25 Å of each crystal in the slab changed the resistance by at most 0.5%. Relaxing a region about 10 Å thicker around each of those boundaries changed its resistance by at most 2%. As a second code, SIESTA with TBtrans repeated 200 of our smaller ordered boundaries in PBEsol, on the same structures and by the same formula. Of those, 95 had a guest, and 183 were drawn at random. It gave no result on 2 more. Our DFT code's whole resistance differed from SIESTA's by a median 1.3%, and by at most 20%. In seven null tests, in which the guest was the host's own atom in a shaken supercell, the resistance came within 1.5% of the clean boundary's, and our margin for a real change is twice that. Without the refined run, what the guests add in the main method moved by a median 0.2% of the clean boundary's resistance, and by at most 3%, in 51 cells of 19 cases. A null test at copper's coherent twin was then 3.6% off, so without that run the margin is 7% at a boundary that reflects under a tenth.", "lab_check": "We found no usable measurement of what a known amount of an impurity adds to a boundary's resistance. On elemental metals' clean boundaries this method missed its lab check, as in earlier studies, since real polycrystals resisted up to several times as much.", "doubts": ["Some of these results are doubtful; see the notes after them."], "the_dilute_site": {"about": "In r²SCAN, PBEsol and RPBE, on r²SCAN's structures, scaled to each method's lattice, at a fixed length and at 0 K. A negative energy favours the boundary over the guest's lowest site in the bulk. In 20 tests, twice the area moved such an energy by about 0.04 eV on average (3 to 6% of the mean size), and by 0.2 eV at most. The lab check above isn't of these energies.", "sort": "in place of Cu", "distance_from_the_boundary's_plane_A": 2.98, "segregation_energy_eV": {"r²SCAN": -0.12, "PBEsol": -0.14, "RPBE": -0.06}}, "by_coverage": [{"guests_per_nm2": 1.0, "guests'_spacing_along_their_rows_and_between_those_A": [7.6, 13.2], "doubts": ["Some of these results are doubtful; see the notes after them."], "results": {"r²SCAN": {"specific_resistance_fOhm_m2": 0.134, "conductance_per_fOhm_m2": 0.9811, "perfect_crystal's_ballistic_conductance_per_fOhm_m2": 1.13, "percent_of_channels_reflected": 13.1, "program's_estimate_of_the_k_sum's_error_in_the_conductance_percent": 0.3}, "PBEsol": {"specific_resistance_fOhm_m2": 0.132, "conductance_per_fOhm_m2": 0.9851, "perfect_crystal's_ballistic_conductance_per_fOhm_m2": 1.13, "percent_of_channels_reflected": 13.0, "program's_estimate_of_the_k_sum's_error_in_the_conductance_percent": 0.2}, "LAK": {"specific_resistance_fOhm_m2": 0.14, "conductance_per_fOhm_m2": 0.9735, "perfect_crystal's_ballistic_conductance_per_fOhm_m2": 1.13, "percent_of_channels_reflected": 13.6, "program's_estimate_of_the_k_sum's_error_in_the_conductance_percent": 0.3}}, "clean_boundary's_specific_resistance_fOhm_m2": {"r²SCAN": 0.121, "PBEsol": 0.122, "LAK": 0.124}, "added_resistance_fOhm_m2": {"r²SCAN": 0.012, "PBEsol": 0.011, "LAK": 0.015}, "added_as_percent_of_the_clean": {"r²SCAN": 10, "PBEsol": 9, "LAK": 12}, "agreement": "All 3 methods with a value have it raise the resistance, by 9% to 12%.", "in_r²SCAN": {"guest's_neighbours_within_1.25_times_its_shortest_bonds_A": {"Cu": [2.54, 2.54, 2.55, 2.56, 2.6, 2.6, 2.63, 2.63, 2.67, 2.67, 2.67, 2.67]}, "widening_over_the_clean_boundary_A": 0.01, "grains'_slide_from_the_start_A": 0.01, "largest_change_in_a_distance_under_3.5_A_from_the_start_A": 0.01, "guest's_Bader_charge_e": 1.55}, "notes_on_the_results": {"doubts": ["In r²SCAN and PBEsol and LAK this cell or the clean one lacks the second, refined self-consistent run, so their difference is less sure.", "An atom moved by 0.4 Å in the last relaxation, so this form differs from the bicrystal's."]}}, {"guests_per_nm2": 3.01, "guests'_spacing_along_their_rows_and_between_those_A": [2.5, 13.1], "doubts": ["Some of these results are doubtful; see the notes after them."], "results": {"r²SCAN": {"specific_resistance_fOhm_m2": 0.19, "conductance_per_fOhm_m2": 0.9295, "perfect_crystal's_ballistic_conductance_per_fOhm_m2": 1.13, "percent_of_channels_reflected": 17.7, "program's_estimate_of_the_k_sum's_error_in_the_conductance_percent": 0.3}, "PBEsol": {"specific_resistance_fOhm_m2": 0.183, "conductance_per_fOhm_m2": 0.9378, "perfect_crystal's_ballistic_conductance_per_fOhm_m2": 1.13, "percent_of_channels_reflected": 17.2, "program's_estimate_of_the_k_sum's_error_in_the_conductance_percent": 0.2}, "LAK": {"specific_resistance_fOhm_m2": 0.203, "conductance_per_fOhm_m2": 0.9172, "perfect_crystal's_ballistic_conductance_per_fOhm_m2": 1.13, "percent_of_channels_reflected": 18.6, "program's_estimate_of_the_k_sum's_error_in_the_conductance_percent": 0.3}}, "clean_boundary's_specific_resistance_fOhm_m2": {"r²SCAN": 0.121, "PBEsol": 0.122, "LAK": 0.124}, "added_resistance_fOhm_m2": {"r²SCAN": 0.069, "PBEsol": 0.062, "LAK": 0.079}, "added_as_percent_of_the_clean": {"r²SCAN": 57, "PBEsol": 51, "LAK": 63}, "agreement": "All 3 methods with a value have it raise the resistance, by 51% to 63%.", "in_r²SCAN": {"guest's_neighbours_within_1.25_times_its_shortest_bonds_A": {"Al": [2.53, 2.53], "Cu": [2.59, 2.6, 2.63, 2.63, 2.64, 2.64, 2.69, 2.69, 2.71, 2.71, 3.1]}, "widening_over_the_clean_boundary_A": 0.04, "grains'_slide_from_the_start_A": 0.03, "largest_change_in_a_distance_under_3.5_A_from_the_start_A": 0.08, "guest's_Bader_charge_e": "left out, as the program doubted its basins"}, "notes_on_the_results": {"doubts": ["In r²SCAN and PBEsol and LAK this cell or the clean one lacks the second, refined self-consistent run, so their difference is less sure.", "An atom moved by 0.3 Å in the last relaxation, so this form differs from the bicrystal's."]}}], "the_boundary": {"about": "In r²SCAN, for the clean boundary in the periodic bicrystal. A bond joins atoms within 3.05 Å. An atom is disturbed if its neighbours lie, as a root mean square, over a tenth of the shortest bond from their places in either grain. The grains are distorted even in their middles, so the bicrystal's two boundaries interact. ", "lattice_constants_A": [3.576, 3.576, 3.576], "energy_J_m2": 0.767, "excess_volume_A3_per_A2": 0.1, "repeat's_area_A2": 33.2, "the_boundary's_plane_is": "a glide plane", "disturbed_atoms_per_nm2": 72.3, "net_bonds_missing_per_nm2": 6.0, "shortest_distances_A": {"bicrystal": {"Cu–Cu": 2.41}, "bulk": {"Cu–Cu": 2.53}}}, "structure_at_3.01_guests_per_nm2": {"guest's_place_among_the_atoms_between_counted_from_0": 28, "repeat_in_the_plane_A": [[2.5284, 0.0, 0.0], [0.0, 13.1378, 0.0]], "lower_crystal": {"fills_the_heights_below_A": -0.291, "vectors_A": [[-2.5284, 0.0, 0.0], [1.2642, -6.5689, 0.0], [0.0, 2.4329, 0.6881]], "atoms_A": [["Cu", 1.262, 9.857, 6.246]]}, "atoms_between_A": [["Cu", 1.263, 1.089, 0.041], ["Cu", -0.001, 7.671, 0.051], ["Cu", 1.263, 3.518, 0.722], ["Cu", -0.001, 10.102, 0.75], ["Cu", 1.263, 5.959, 1.41], ["Cu", -0.001, 12.527, 1.428], ["Cu", 1.263, 8.4, 2.117], ["Cu", -0.001, 1.808, 2.097], ["Cu", 1.263, 10.84, 2.823], ["Cu", -0.001, 4.233, 2.759], ["Cu", 1.263, 0.118, 3.5], ["Cu", -0.001, 6.675, 3.455], ["Cu", 1.264, 2.521, 4.155], ["Cu", -0.001, 9.142, 4.176], ["Cu", 1.264, 4.936, 4.793], ["Cu", 0.0, 11.586, 4.908], ["Cu", 1.264, 7.414, 5.476], ["Cu", 0.0, 0.83, 5.591], ["Cu", 1.264, 9.904, 6.237], ["Cu", 0.0, 3.218, 6.218], ["Cu", 0.0, 5.673, 6.784], ["Cu", 1.264, 12.297, 7.061], ["Cu", 0.0, 8.174, 7.475], ["Cu", 1.264, 1.52, 7.712], ["Cu", 1.264, 3.993, 8.22], ["Cu", 0.0, 10.557, 8.363], ["Cu", 1.264, 6.465, 8.738], ["Cu", 1.264, 8.743, 9.554], ["Al", 0.0, 12.952, 9.362], ["Cu", 0.0, 2.381, 9.712], ["Cu", 0.0, 4.936, 10.162], ["Cu", 1.264, 10.982, 10.558], ["Cu", 1.264, 6.86, 11.175], ["Cu", 1.264, 0.941, 11.391], ["Cu", 0.0, 8.926, 11.691], ["Cu", 1.264, 3.442, 11.591], ["Cu", 0.0, 12.103, 12.347], ["Cu", 0.0, 5.356, 12.69], ["Cu", 1.264, 10.12, 13.352], ["Cu", 0.0, 2.669, 13.484], ["Cu", 1.265, 7.429, 13.647], ["Cu", 1.265, 0.517, 13.86], ["Cu", 1.265, 4.667, 14.656], ["Cu", 0.0, 11.63, 14.803], ["Cu", 0.0, 9.015, 15.231], ["Cu", 0.0, 6.547, 15.795], ["Cu", 1.265, 2.345, 15.562], ["Cu", 1.264, 13.148, 16.264], ["Cu", 0.0, 4.135, 16.76], ["Cu", 1.264, 10.656, 16.736], ["Cu", 1.264, 8.219, 17.292], ["Cu", 0.0, 1.687, 17.588], ["Cu", 1.264, 5.857, 18.006], ["Cu", 0.0, 12.32, 18.212], ["Cu", 0.0, 9.888, 18.775], ["Cu", 1.264, 3.415, 18.826], ["Cu", 1.264, 0.901, 19.563], ["Cu", 0.0, 7.504, 19.423], ["Cu", 1.264, 11.577, 20.219], ["Cu", 0.0, 5.104, 20.127], ["Cu", 1.264, 9.167, 20.853], ["Cu", 0.0, 2.632, 20.861], ["Cu", 1.264, 6.761, 21.519], ["Cu", 0.0, 0.159, 21.578], ["Cu", 1.264, 4.33, 22.202], ["Cu", 0.0, 10.857, 22.257], ["Cu", 1.264, 1.877, 22.913], ["Cu", 0.0, 8.432, 22.92], ["Cu", 1.264, 12.567, 23.615], ["Cu", -0.001, 6.007, 23.59], ["Cu", 1.263, 10.124, 24.297], ["Cu", -0.001, 3.572, 24.271], ["Cu", 1.263, 7.691, 24.977], ["Cu", -0.001, 1.132, 24.973]], "upper_crystal": {"fills_the_heights_above_A": 25.31, "vectors_A": [[2.5284, 0.0, 0.0], [-1.2642, 6.5689, 0.0], [0.0, -2.4329, 0.6881]], "atoms_A": [["Cu", 1.263, 3.31, 18.773]]}}, "notes_on_the_results": {"doubts": ["The bicrystal in which it was searched was distorted even in its grains' middles, so thicker grains may have another form."]}, "run_times": ["r²SCAN relaxation between two leads, in our DFT code (114 atoms): 21 s on one H200.", "r²SCAN relaxation of a bicrystal and its third vector, in our DFT code, 2 runs (216 atoms): 16 to 21 s each on one H100.", "r²SCAN relaxation between two leads, in our DFT code, in which at least one calculation stopped for want of memory: 1,451 s on 32 vCPUs (Intel Xeon).", "r²SCAN relaxation between two leads, in our DFT code (342 atoms): 2,828 s on 32 vCPUs (AMD EPYC).", "r²SCAN transmission in our DFT code, 3 runs (162 to 486 atoms): 106 to 999 s each on one H100.", "PBEsol transmission in our DFT code, 3 runs (162 to 486 atoms): 123 to 1,042 s each on one H100.", "LAK transmission in our DFT code, 3 runs (162 to 486 atoms): 130 to 1,112 s each on one H100.", "r²SCAN relaxation of a bicrystal and its third vector, in our DFT code, 2 runs (72 atoms): 69 to 180 s each on 16 vCPUs (AMD EPYC 9755).", "r²SCAN relaxation between two leads, in our DFT code (114 atoms): 23 s on one H100."]}